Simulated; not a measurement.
{"formula": "AuTiF6", "space_group": "C2/m", "property": "relaxed structure and formation energy", "method": {"name": "r²SCAN+U+rVV10 (U = 1.4 eV on Ti)", "program": "dft", "known_error": "On oxides and halides with a U in our tests, it missed measured formation enthalpies by 0.03 eV per atom and volumes by 2% on average; but in 131 F-rich crystals, r²SCAN+rVV10, mostly without a U, made every volume smaller than the measured one, by 6% on average. Its competing phases and elements may have used any of our builds. Put on one zero, their energies agreed within 0.13 meV per atom in nine of ten, but about one magnetic run in fifty ended in another state."}, "notes": ["DFT took every step of the relaxation. No distortion of lower symmetry was looked for, except any that an order of spins or orbitals brings, so the crystal may be unstable against one.", "The values with spin–orbit coupling rest on a further run, with no atom moved and the spins started along c. All the others leave it out.", "The hull is built from a list of measured and predicted phases of these elements, in the same method. Most of those were relaxed by a learned potential and then loosely by DFT, which in a few left the potential's cell as it was.", "The energies of the metals with a U, and of O₂, F₂ and Cl₂, each have a shift that is fitted to measured formation enthalpies.", "In our tests on fluorides of Cr and Co, the method favoured the metal's higher valence by about 0.2 eV per metal atom, which bears on the energy above the hull.", "A label such as F1 counts that element's sites, in the structure's order.", "The formation energy is relative to fcc Au, Ti's fitted energy and F₂'s fitted energy.", "Its gap is called direct or indirect in the zone of the magnetic cell, which is twice as large as the crystal's primitive cell and folds its bands.", "With spin–orbit coupling a gap in r²SCAN+U+rVV10 is usually too narrow, so it needn't be nearer the real one than the gap without.", "r²SCAN+U+rVV10 can choose the wrong magnetic order, or give one to a crystal that really has none."], "caution": "Some of these results are doubtful; see the notes after them.", "structure": {"cell": {"a": 8.039, "b": 5.709, "c": 5.096, "beta": 112.02}, "sites": [["Au", "2a", 0, 0, 0], ["Ti", "2d", 0, 0.5, 0.5], ["F", "4i", 0.279, 0, 0.5198], ["F", "8j", 0.0809, 0.2662, 0.7878]], "relaxed_in": "r²SCAN+U+rVV10 (U = 1.4 eV on Ti)", "before_relaxation": {"source": "a calculated one from the Alexandria database", "space_group": "C2/m", "cell": {"a": 8.482, "b": 5.788, "c": 5.241, "beta": 112.02}, "sites": [["Au", "2a", 0, 0, 0], ["Ti", "2d", 0, 0.5, 0.5], ["F", "4i", 0.2858, 0, 0.5054], ["F", "8j", 0.0736, 0.2652, 0.7834]]}}, "values": {"formation_energy_eV_per_atom": -2.567, "energy_above_hull_meV_per_atom": 54, "band_gap_eV": 1.5, "gap_is_direct": false, "least_direct_gap_eV": 1.55, "density_g_per_cm3": 5.5, "volume_Å3_per_atom": 13.55, "magnetic_order": "antiferromagnetic", "kind_of_order_is_decided_in_this_method": true, "net_moment_μB_per_formula_unit": 0.0, "formation_energy_with_spin_orbit_eV_per_atom": -2.568, "band_gap_with_spin_orbit_eV": 1.37, "dimensions_of_bonding": 2, "is_polar": false, "nearest_neighbours_Å": {"Ti–F": 1.82, "Au–F": 2.1}, "neighbours": {"Au": "6 F (4 at 2.10 and 2 at 2.76 Å) [AuF₄ square]", "Ti": "6 F (2 at 1.82 and 4 at 1.91 Å) [TiF₆ octahedron]", "F1": "1 Ti at 1.82 Å and 1 Au at 2.76 Å (Ti–F–Au 114°)", "F2": "1 Ti at 1.91 Å and 1 Au at 2.10 Å (Ti–F–Au 145°)"}, "shortest_distances_of_other_pairs_Å": {"Au–Ti": 3.83}, "lowest_mixture_of_other_formulas": [{"formula": "TiF4", "space_group": "P-42_1m", "share_of_atoms": 0.625, "formation_energy_eV_per_atom": -3.579, "structure_is_from": "our own calculations"}, {"formula": "Au3F8", "space_group": "P2_1/c", "share_of_atoms": 0.344, "formation_energy_eV_per_atom": -1.116, "structure_is_from": "the Materials Project"}, {"formula": "Au", "share_of_atoms": 0.031}], "energy_above_that_mixture_meV_per_atom": 54}, "notes_on_the_results": {"notes": ["In a separate calculation of its elastic constants at 0 K, a strain lowered the structure's energy, so it came out mechanically unstable. These values are for it undistorted.", "Through its 6 F, Au shares corners with 6 Ti. Through its 6 F, Ti shares corners with 6 Au.", "The strongest bonds, judged by their lengths, form layers, and the shortest contact between those is Au–F at 2.76 Å.", "Started from a learned potential's guess instead, DFT relaxes the crystal into another form, which isn't clearly lower.", "Another structure of this formula, one built by analogy with a form of AgTiF₆, in space group P-1, lies 4 meV per atom below the crystal, which counts as a tie, and has nearly the same volume.", "Occupations of the d shells' natural orbitals, out of 1 for each spin, with U = 1.4 eV on Ti: Ti, 0.27, 0.23, 0.17 × 2, 0.14 in both spins.", "The crystal has moments on Au, which has no U, and in our tests on such compounds the gap in r²SCAN+U+rVV10 was typically a third of HSE06's."]}, "run_times": {"relaxation_and_ground_state": ["The learned potential PET-MAD, first guess at the structure, which DFT may not use (8 atoms): 16 s on 4 vCPUs (AMD EPYC).", "r²SCAN+U+rVV10 single point, 17 runs: from 5 s (8 atoms, 60 k-points, light settings) to 12 s (16 atoms, 30 k-points, spin-polarised, light settings) on 4 vCPUs (AMD EPYC), summing to 2.5 min.", "r²SCAN+U+rVV10 single point, 4 runs (16 atoms, spin-polarised, light settings): from 6 s (30 k-points) to 8 s (32 k-points) on 16 vCPUs (AMD EPYC), summing to 29 s.", "r²SCAN+U+rVV10 relaxation, 7 runs (spin-polarised): from 10 s (8 atoms, 48 k-points, 7 steps) to 26 s (16 atoms, 192 k-points, 4 steps) on 16 vCPUs (AMD EPYC), summing to 1.9 min.", "r²SCAN+U+rVV10 single point with band energies, 3 runs (16 atoms, spin-polarised): from 7 s (32 k-points, bands at 14 k-points) to 21 s (192 k-points, bands at 108 k-points) on 16 vCPUs (AMD EPYC), summing to 48 s.", "r²SCAN+U+rVV10+SOC single point with band energies, 2 runs (16 atoms, 32 k-points): 16 s (with a search for the band edges over many further k-points) and 19 s (bands at 14 k-points) on 16 vCPUs (AMD EPYC).", "Together these used 70 vCPU-minutes."]}}